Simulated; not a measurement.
{"formula": "CsPbNiF6", "space_group": "P312", "property": "refractive index and optical absorption", "method": {"name": "r²SCAN+U by independent particles, moved to HSE06's gap, without excitons, local fields, phonons or spin–orbit coupling", "program": "dft", "known_error": "We have no test on magnets, and in our tests on 54 other crystals with direct gaps over 1.2 eV, it missed the refractive index measured below the gap by 3% on average."}, "notes": ["HSE06 can hold up moments and open a false gap in a compound that is really a metal, as many with one d electron or a mixed valence are.", "The onsets share the error of HSE06's gap. In our tests on 44 magnetic insulators of 3d metals, HSE06 missed the measured gap, mostly an edge of absorption, by 0.7 eV on average, and was usually too wide.", "The remaining notes are on the crystal's structure and ground state.", "In our tests on five chlorides and bromides, the gap in r²SCAN with a U was up to 1.5 eV too narrow. We have tested no fluoride, whose gap may be several eV too narrow.", "r²SCAN+U can choose the wrong magnetic order, or give one to a crystal that really has none."], "caution": "Some of these results are doubtful; see the notes after them.", "structure": {"cell": {"a": 5.733, "c": 6.455}, "sites": [["Cs", "1a", 0, 0, 0], ["Pb", "1d", "1/3", "2/3", 0.5], ["Ni", "1f", "2/3", "1/3", 0.5], ["F", "6l", 0.395, 0.0326, 0.3213]], "relaxed_in": "r²SCAN+U (U = 2.4 eV on Ni)", "starting_structure": "a calculated one from the Alexandria database"}, "values": {"refractive_index_at_long_wavelengths": 1.6, "electronic_permittivity": 2.57, "refractive_index_at_589_nm": 1.67, "refractive_index_at_589_nm_by_polarisation": {"across c": 1.73, "along c": 1.54}, "birefringence_at_long_wavelengths": 0.075, "birefringence_at_589_nm": 0.189, "abbe_number": null, "onset_of_direct_absorption_at_1_per_μm_eV": 1.57, "onset_above_band_gap_eV": 0.37, "onset_of_direct_absorption_at_10_per_μm_eV": 2.76, "direct_absorption_at_589_nm_per_μm": 0, "efficiency_of_an_ideal_solar_cell_0.5_μm_thick_by_direct_absorption_percent": 4.6}, "ground_state": {"method": "r²SCAN+U", "program": "dft", "energy_above_hull_meV_per_atom": 128, "magnetic_order": "antiferromagnetic", "kind_of_order_is_decided_in_this_method": false}, "notes_on_the_results": {"notes": ["Every transition is moved up by 0.87 eV, which makes the least direct gap 1.57 eV, as in HSE06. The band gap in HSE06 is 1.19 eV, and without phonons nothing is absorbed between the two.", "The transition across r²SCAN+U's least direct gap is forbidden or nearly so: its Kane energy 2|p|²/m is under 0.01 eV. No transition at that point up to 3.0 eV higher has a mean Kane energy of 1 eV.", "Up to 9 eV, the mean ε₂, smoothed by 0.1 eV, has 6 peaks, of which the lowest in energy and the most prominent are 1.9 at 2.8 eV, 1.8 at 4.5 eV, 1.6 at 6.1 eV and 1.2 at 8.0 eV.", "The mean index rises by 0.2249 from 656 to 486 nm, for an Abbe number of 3.0, which doesn't count, since the crystal absorbs at or near those wavelengths.", "Sunlight (AM1.5G) offers 40.3 mA/cm² above the band gap of 1.19 eV, of which a film 500 nm thick on a mirror, with no reflection at its front, absorbs 5.9 by direct transitions. With only the radiative loss of a perfect absorber with that gap, a film's efficiency would be 4.6%. With so indirect a gap a real film also absorbs with a phonon's help, as silicon does, and could be far more efficient. That is as uncertain as the absorption near the edge.", "The shift exceeds the gap that it corrects, so the strength of the absorption near the edge is uncertain. Where that absorption is strong, the index is uncertain too, even at long wavelengths. In a magnet one shift for all transitions is crude, and those within an ion's own shell, which colour many such crystals, are missing. If p, d or f levels of Pb form a band edge, spin–orbit coupling mixes them, which can brighten a weak or forbidden transition, though not one that parity forbids.", "The remaining notes are on the crystal's structure and ground state.", "The magnetic order is undecided, since the lowest states are too close to rank with confidence.", "The gap depends on the order: in r²SCAN+U and on the same k-points, another state, with a net moment of 3.0 μB per formula unit, has a gap that is 0.11 eV narrower."]}, "run_times": {"this_property": ["HSE06 single point with band energies (18 atoms, 32 k-points, bands at 1 k-point, spin-polarised): 55 s on 16 vCPUs (Intel Xeon).", "r²SCAN+U single point with independent-particle optics (18 atoms, 147 k-points, 164 bands, k·p interpolation between the k-points, spin-polarised): 1.9 min on 16 vCPUs (Intel Xeon).", "r²SCAN+U single point with independent-particle optics (18 atoms, 147 k-points, 1 k-point for the optics, 36 empty bands, spin-polarised): 38 s on 16 vCPUs (Intel Xeon).", "Together these used 55 vCPU-minutes."]}}